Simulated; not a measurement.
{"formula": "Zr3RhIr2", "space_group": "Immm", "property": "relaxed structure and formation energy", "method": {"name": "r²SCAN", "program": "dft", "known_error": "On alloys and other crystals with few anions or none in our tests, it missed measured formation enthalpies by 0.05 eV per atom and volumes by 1.5% on average. Its competing phases and elements may have used any of our builds. Put on one zero, their energies agreed within 0.13 meV per atom in nine of ten, but about one magnetic run in fifty ended in another state."}, "notes": ["A learned potential took the relaxation's first steps, and DFT finished it. No distortion of lower symmetry was looked for, except any that an order of spins or orbitals brings, so the crystal may be unstable against one.", "The values with spin–orbit coupling rest on a further run, with no atom moved. All the others leave it out.", "The hull is built from a list of measured and predicted phases of these elements, in the same method. Most of those were relaxed by a learned potential and then loosely by DFT, which in a few left the potential's cell as it was.", "In our tests the cohesive energies of 22 transition metals missed by 0.4 eV per atom on average, and a compound carries its elements' errors in proportion.", "The states at the Fermi level are averaged over about 0.1 eV.", "A label such as Zr1 counts that element's sites, in the structure's order.", "The formation energy is relative to ω-Zr (lower in r²SCAN than its usual form), fcc Rh and fcc Ir.", "Our list of phases has no other structure of this formula, so none was compared."], "values": {"formation_energy_eV_per_atom": -0.97, "energy_above_hull_meV_per_atom": 0, "cohesive_energy_eV_per_atom": 7.1, "band_gap_eV": 0.0, "states_at_fermi_level_per_eV_per_atom": 0.46, "unenhanced_sommerfeld_coefficient_mJ_per_K2_per_mol_of_atoms": 1.08, "density_g_per_cm3": 11.52, "volume_Å3_per_atom": 18.28, "magnetic_order": "none", "formation_energy_with_spin_orbit_eV_per_atom": -0.96, "band_gap_with_spin_orbit_eV": 0.0, "states_at_fermi_level_with_spin_orbit_per_eV_per_atom": 0.45, "dimensions_of_bonding": 3, "is_polar": false, "nearest_neighbours_Å": {"Zr–Ir": 2.73, "Zr–Rh": 2.73}, "neighbours": {"Zr1": "4 Rh at 2.73 Å, 4 Ir at 2.75 Å and 6 Zr (2 at 3.34 and 4 at 3.46 Å)", "Zr2": "5 Ir (1 at 2.73 and 4 at 2.78 Å), 2 Rh at 3.17 Å and 8 Zr (2 at 3.34, 2 at 3.46 and 4 at 3.52 Å)", "Rh": "8 Zr (4 at 2.73 and 4 at 3.17 Å), 4 Ir at 3.07 Å and 2 Rh at 3.34 Å", "Ir": "7 Zr (1 at 2.73, 2 at 2.75 and 4 at 2.78 Å) and 2 Rh at 3.07 Å"}, "shortest_distances_of_other_pairs_Å": {"Ir–Ir": 3.34}, "lowest_mixture_of_other_formulas": [{"formula": "Zr2RhIr", "space_group": "Cmcm", "share_of_atoms": 0.667, "formation_energy_eV_per_atom": -0.946, "structure_is_from": "OQMD"}, {"formula": "ZrIr", "space_group": "Cmcm", "share_of_atoms": 0.333, "formation_energy_eV_per_atom": -0.972, "structure_is_from": "the Materials Project"}], "energy_above_that_mixture_meV_per_atom": -15}, "structure": {"cell": {"a": 3.335, "b": 4.318, "c": 15.23}, "sites": [["Zr", "2a", 0, 0, 0], ["Zr", "4j", 0.5, 0, 0.3228], ["Rh", "2c", 0.5, 0.5, 0], ["Ir", "4j", 0.5, 0, 0.1433]], "relaxed_in": "r²SCAN", "before_relaxation": {"source": "a guess, made by putting other elements into another crystal's structure, and relaxing or resizing it with learned potentials", "space_group": "Immm", "cell": {"a": 3.385, "b": 4.306, "c": 15.099}, "sites": [["Zr", "2a", 0, 0, 0], ["Zr", "4j", 0.5, 0, 0.3235], ["Rh", "2c", 0.5, 0.5, 0], ["Ir", "4j", 0.5, 0, 0.1427]]}}, "notes_on_the_results": {"notes": ["The relaxed crystal is itself among the listed phases, one built by analogy with a form of Y₃RhIr₂.", "No lower state came from starting with parallel spins."]}, "run_times": {"relaxation_and_ground_state": ["The learned potential PET-MAD, first guess at the structure, which DFT may not use (6 atoms): 10 s on 4 vCPUs (AMD EPYC).", "r²SCAN single point, 5 runs (6 atoms): from 8 s (80 k-points, spin-polarised) to 18 s (972 k-points) on 4 vCPUs (AMD EPYC), summing to 60 s.", "r²SCAN relaxation (6 atoms, 336 k-points, 6 steps): 19 s on 4 vCPUs (AMD EPYC).", "r²SCAN relaxation (6 atoms, 972 k-points, 6 steps): 11 s on 16 vCPUs (AMD EPYC).", "r²SCAN single point with band energies (6 atoms, 392 k-points, bands at 340 k-points): 11 s on 16 vCPUs (AMD EPYC).", "r²SCAN single point with density of states (6 atoms, 200 k-points, 1,600-point k-mesh for the density of states): 18 s on 4 vCPUs (AMD EPYC).", "r²SCAN+SOC single point with density of states (6 atoms, 200 k-points, 1,600-point k-mesh for the density of states): 23 s on 16 vCPUs (AMD EPYC).", "Together these used 19 vCPU-minutes."]}}